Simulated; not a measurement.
{"material": "amorphous SiO₂/largely crystalline HfO₂ with an oxide layer of 50% Ba and 50% V", "family": "dipole layers between amorphous silica and largely crystalline hafnia", "design": {"dopant": "Ba", "codopant": "V", "share": 50}, "added_cations_1e14_per_cm2": {"Ba": 3.63, "V": 3.63}, "method": "Learned potentials made this structure. NEP89 quenched the two films, and PET-MAD relaxed them, and then, with every mass set to 25 u, melted the middle of the stack at 5000 K, held it at 3200 K for 4.5 ps, cooled it to 1400 K in 9 ps and then to 100 K, and relaxed it. r²SCAN at 500 eV (PAW, Γ point, dipole correction) then relaxed it for up to 12 steps, towards 0.12 eV/Å. Atoms tagged 0 stayed where the potentials put them, and those tagged 2 moved as one body. The undoped stacks' and crystalline oxides' values were calculated beforehand in the DFT code, with the same PAW files. A threshold shift is the vacuum step of a blank, which is the same stack with a layer of HfO₂, less this stack's.", "check_against_measurements": "This method missed its check: for six elements, differences between mean shifts were 0.32 V off, where 0.25 was allowed and predicting no change gives 0.44. That supports a large change's direction, and not its size. The other quantities are unchecked. No measured shift was compared for Ba. No measured shift was compared for V.", "limits": "There is no silicon channel, gate metal or fixed charge, and the layer was put at the interface by hand. The potentials have no explicit long-range electrostatics. PET-MAD's energies favour large dipoles more than r²SCAN's do, so it probably exaggerates differences between layers. The slab's free faces can set its gap. The melt's height is fixed by an assumed volume for each oxide, which the added thickness mostly repeats.", "note": "This is one small glass. Its step scatters from glass to glass by 0.6 to 1.2 V, depending on the layer, so only the mean of many is a prediction. A state's shares are as the DFT code divides it among the atoms, and another division would give other shares.", "zero_of_the_shifts": "The blank only adds HfO₂ to HfO₂, which should shift nothing, yet its vacuum step lies 0.26 ± 0.05 V from that of the stack with no layer, for an unknown cause. So the zero of these shifts is unsure by about that much, and those from the blank were mostly more negative than the measured ones.", "threshold_shift_of_all_cells_V": {"mean": -0.621, "standard_error": 0.083, "cells": 127, "mean_from_the_stack_with_no_layer": -0.362}, "r2SCAN": {"vacuum_step_hafnia_less_silica_eV": -2.321, "slab_gap_eV": 1.38, "highest_filled_state_shares": {"O": 0.93, "Si": 0.04, "Hf": 0.0, "Ba": 0.03, "V": 0.0}, "lowest_empty_state_shares": {"O": 0.25, "Si": 0.0, "Hf": 0.02, "Ba": 0.0, "V": 0.72}, "threshold_shift_V": 0.699, "largest_force_left_eV_per_angstrom": 0.501, "dopants": {"Ba": {"effective_coordination_number": 5.59, "oxygen_bond_angstrom": 2.708, "share_of_its_oxygens_on_Si": 0.5, "share_of_its_oxygens_on_Hf": 0.41}, "V": {"effective_coordination_number": 3.79, "oxygen_bond_angstrom": 1.712, "share_of_its_oxygens_on_Si": 0.06, "share_of_its_oxygens_on_Hf": 0.69}}, "Si_O_Si_bridges": 44, "oxygens_on_one_Si": 8, "O_O_bonds": 0}, "structure_from_the_learned_potentials": {"cell_angstrom": [10.5, 10.5, 30.0], "elements": "O Si O Si O O O Si Si Si Si O O O O O O O Si O O O O O O O O Si Si O O O Si Si Si Si O O O O O Si O Si Si O O Si O O O Si Si Si O O Si O O O O O O O O O O Si Si O O Si O O O O Hf O Hf O Hf O O O O O O O Hf O O O O Hf O Hf Hf Hf Hf Hf O O O O O O O O Hf Hf O O O O O O O O Hf Hf O O Hf O Hf O O Hf O Hf O Hf O O Hf O Hf O Hf Hf O Hf O O Ba O O O O O O V O O V O O V O Ba Ba O O Ba O V", "tags": "1110001101110111100011001101110100101100111100011110000000010000010000011221121111111212211212212211222212111121112221121222222221121121221211221111111111111111111111", "positions_angstrom": [[3.799, 6.141, 13.575], [3.558, 1.739, 12.167], [6.742, 2.409, 10.212], [8.991, 2.382, 6.477], [5.299, 9.043, 7.376], [9.316, 6.219, 5.391], [3.081, 1.947, 10.65], [9.051, 0.585, 11.596], [4.609, 7.704, 7.959], [9.343, 5.428, 11.829], [6.496, 2.1, 11.782], [10.385, 1.156, 12.147], [9.418, 9.768, 7.738], [1.974, 4.542, 14.802], [6.861, 5.683, 9.717], [7.913, 5.417, 12.617], [4.291, 5.195, 9.785], [3.86, 3.095, 8.264], [1.38, 1.75, 6.836], [6.755, 5.609, 5.383], [0.204, 9.719, 17.383], [4.863, 7.664, 9.535], [10.026, 8.776, 5.39], [5.055, 3.831, 6.124], [5.138, 1.275, 12.128], [8.788, 0.855, 9.995], [8.08, 2.36, 7.831], [5.442, 6.268, 10.19], [7.215, 4.44, 13.674], [8.926, 9.463, 11.894], [10.437, 7.407, 7.588], [7.688, 1.169, 12.367], [5.292, 5.45, 6.057], [2.692, 6.386, 6.408], [2.64, 0.858, 9.537], [8.342, 5.941, 9.017], [5.459, 6.644, 11.756], [9.324, 5.374, 10.162], [0.071, 2.704, 6.749], [8.96, 0.892, 5.772], [10.334, 4.375, 12.442], [2.398, 9.579, 11.944], [6.35, 3.383, 12.765], [10.152, 8.466, 11.588], [9.948, 10.167, 6.24], [8.339, 5.241, 7.576], [8.464, 3.611, 5.558], [7.59, 1.492, 9.12], [1.019, 8.848, 12.376], [9.894, 6.96, 12.076], [2.098, 10.099, 10.43], [4.161, 2.634, 6.742], [5.199, 0.071, 7.891], [8.218, 5.172, 5.957], [0.951, 0.298, 6.238], [2.693, 2.35, 6.07], [10.4, 7.28, 5.958], [2.547, 5.174, 7.501], [3.906, 0.121, 8.869], [10.403, 8.504, 9.974], [8.208, 7.57, 8.857], [5.4, 6.366, 7.424], [3.919, 6.022, 5.374], [6.625, 0.3, 8.598], [1.715, 1.569, 8.399], [1.922, 4.284, 9.773], [4.995, 1.237, 6.765], [9.597, 8.398, 8.588], [3.162, 4.442, 8.829], [3.12, 7.67, 7.302], [1.366, 6.71, 5.556], [4.633, 7.413, 12.958], [5.434, 8.239, 18.884], [1.83, 9.74, 24.622], [1.831, 6.242, 24.626], [0.136, 6.209, 21.008], [4.268, 4.435, 20.49], [1.828, 2.739, 24.623], [6.708, 9.772, 19.12], [10.35, 7.886, 19.07], [4.165, 1.122, 20.391], [2.92, 2.713, 20.79], [3.276, 1.753, 18.528], [4.942, 6.303, 20.941], [5.778, 1.038, 19.048], [4.235, 4.492, 22.613], [0.126, 9.716, 20.922], [9.484, 4.497, 22.612], [2.98, 7.99, 24.198], [4.62, 0.104, 16.639], [3.843, 5.297, 16.377], [9.488, 7.989, 22.613], [8.083, 9.544, 20.532], [2.977, 0.99, 24.195], [6.756, 0.992, 22.809], [1.1, 6.218, 19.096], [0.394, 9.74, 23.093], [5.645, 6.241, 23.097], [1.212, 9.51, 19.218], [9.118, 7.802, 20.616], [9.481, 0.996, 22.61], [1.51, 4.492, 22.808], [9.521, 9.744, 24.561], [9.519, 2.744, 24.562], [8.098, 6.147, 20.302], [9.523, 6.241, 24.568], [8.758, 0.128, 15.682], [9.718, 2.625, 16.708], [4.147, 4.33, 14.473], [9.236, 4.501, 20.53], [6.76, 4.493, 22.807], [3.361, 3.102, 12.995], [0.108, 2.753, 20.985], [8.509, 0.626, 18.578], [4.231, 0.991, 22.612], [7.082, 6.241, 24.626], [4.272, 9.742, 24.57], [1.854, 3.531, 17.305], [6.659, 2.865, 18.817], [8.226, 0.992, 24.194], [5.405, 9.795, 20.946], [4.272, 6.239, 24.566], [8.231, 7.991, 24.197], [1.515, 7.991, 22.807], [2.977, 4.489, 24.197], [7.078, 2.743, 24.624], [6.762, 7.99, 22.808], [5.641, 2.743, 23.096], [7.081, 9.74, 24.623], [9.497, 1.039, 20.421], [7.03, 2.173, 16.869], [5.643, 9.74, 23.098], [2.955, 9.999, 20.19], [8.186, 2.772, 20.161], [0.392, 2.742, 23.094], [5.391, 4.348, 18.821], [8.229, 4.492, 24.196], [1.506, 0.991, 22.806], [1.585, 2.901, 19.276], [0.394, 6.242, 23.097], [5.503, 2.777, 20.919], [4.181, 8.161, 20.425], [4.237, 7.997, 22.616], [4.268, 2.741, 24.565], [6.108, 6.421, 17.095], [2.8, 0.428, 12.812], [5.508, 8.182, 14.029], [0.649, 1.049, 19.23], [7.899, 4.387, 17.7], [4.314, 2.665, 15.663], [8.308, 3.701, 14.654], [9.056, 10.092, 17.193], [2.181, 0.97, 16.02], [0.03, 4.435, 19.045], [8.269, 3.275, 16.42], [1.23, 6.238, 17.079], [3.539, 8.436, 12.178], [3.586, 1.411, 16.698], [2.447, 7.73, 19.413], [0.47, 2.327, 14.18], [6.223, 10.448, 14.604], [6.096, 5.017, 14.683], [7.816, 8.864, 17.556], [1.981, 5.556, 11.745], [2.565, 4.906, 19.559], [2.166, 4.942, 16.433]]}, "structure_after_r2SCAN": {"cell_angstrom": [10.5, 10.5, 30.0], "elements": "O Si O Si O O O Si Si Si Si O O O O O O O Si O O O O O O O O Si Si O O O Si Si Si Si O O O O O Si O Si Si O O Si O O O Si Si Si O O Si O O O O O O O O O O Si Si O O Si O O O O Hf O Hf O Hf O O O O O O O Hf O O O O Hf O Hf Hf Hf Hf Hf O O O O O O O O Hf Hf O O O O O O O O Hf Hf O O Hf O Hf O O Hf O Hf O Hf O O Hf O Hf O Hf Hf O Hf O O Ba O O O O O O V O O V O O V O Ba Ba O O Ba O V", "tags": "1110001101110111100011001101110100101100111100011110000000010000010000011221121111111212211212212211222212111121112221121222222221121121221211221111111111111111111111", "positions_angstrom": [[3.584, 6.209, 13.405], [3.512, 1.814, 12.14], [6.694, 2.431, 10.152], [8.991, 2.382, 6.477], [5.299, 9.043, 7.376], [9.316, 6.219, 5.391], [3.096, 1.97, 10.613], [9.028, 0.659, 11.594], [4.609, 7.704, 7.959], [9.226, 5.556, 11.865], [6.481, 2.183, 11.728], [10.339, 1.252, 12.175], [9.418, 9.768, 7.738], [1.696, 4.796, 14.515], [6.851, 5.691, 9.726], [7.787, 5.688, 12.628], [4.268, 5.209, 9.805], [3.86, 3.095, 8.264], [1.38, 1.75, 6.836], [6.755, 5.609, 5.383], [-0.382, 10.354, 17.077], [4.863, 7.668, 9.535], [10.026, 8.776, 5.39], [5.055, 3.831, 6.124], [5.111, 1.411, 12.157], [8.78, 0.907, 9.997], [8.08, 2.36, 7.831], [5.431, 6.276, 10.2], [7.055, 4.634, 13.585], [8.917, 9.537, 11.9], [10.437, 7.407, 7.588], [7.634, 1.222, 12.327], [5.292, 5.45, 6.057], [2.692, 6.386, 6.408], [2.645, 0.872, 9.52], [8.342, 5.941, 9.017], [5.433, 6.695, 11.765], [9.305, 5.436, 10.204], [0.071, 2.704, 6.749], [8.96, 0.892, 5.772], [10.141, 4.449, 12.487], [2.384, 9.654, 11.943], [6.401, 3.523, 12.61], [10.141, 8.543, 11.593], [9.948, 10.167, 6.24], [8.339, 5.241, 7.576], [8.464, 3.611, 5.558], [7.577, 1.501, 9.105], [1.015, 8.913, 12.388], [9.866, 7.049, 12.099], [2.069, 10.142, 10.428], [4.161, 2.634, 6.742], [5.199, 0.071, 7.891], [8.218, 5.172, 5.957], [0.951, 0.298, 6.238], [2.693, 2.35, 6.07], [10.4, 7.28, 5.958], [2.547, 5.174, 7.501], [3.906, 0.121, 8.869], [10.395, 8.533, 9.981], [8.208, 7.57, 8.857], [5.4, 6.366, 7.424], [3.919, 6.022, 5.374], [6.625, 0.3, 8.598], [1.715, 1.569, 8.399], [1.9, 4.252, 9.737], [4.995, 1.237, 6.765], [9.597, 8.398, 8.588], [3.162, 4.442, 8.829], [3.12, 7.67, 7.302], [1.366, 6.71, 5.556], [4.542, 7.432, 12.927], [4.904, 8.686, 18.542], [1.252, 10.276, 24.29], [1.253, 6.778, 24.294], [-0.351, 6.706, 20.65], [3.733, 4.976, 20.143], [1.251, 3.276, 24.29], [6.081, 10.314, 18.556], [9.836, 8.395, 18.676], [3.601, 1.595, 20.106], [2.4, 3.258, 20.421], [2.7, 2.056, 18.226], [4.394, 6.827, 20.632], [5.213, 1.594, 18.81], [3.657, 5.028, 22.281], [-0.499, 10.216, 20.58], [8.907, 5.034, 22.279], [2.403, 8.527, 23.866], [4.519, 0.274, 16.677], [3.476, 5.484, 16.201], [8.911, 8.526, 22.281], [7.38, 9.838, 20.02], [2.4, 1.526, 23.863], [6.178, 1.529, 22.477], [0.612, 6.746, 18.692], [-0.183, 10.276, 22.761], [5.068, 6.778, 22.765], [0.656, 10.033, 18.907], [8.586, 8.325, 20.248], [8.904, 1.533, 22.278], [0.932, 5.028, 22.476], [8.944, 10.28, 24.229], [8.942, 3.28, 24.23], [7.605, 6.648, 19.894], [8.945, 6.778, 24.236], [8.423, 0.801, 15.193], [9.197, 2.618, 16.76], [3.895, 4.45, 14.375], [8.75, 5.052, 20.165], [6.182, 5.029, 22.475], [3.254, 3.189, 12.924], [-0.395, 3.312, 20.647], [7.88, 1.205, 18.422], [3.654, 1.528, 22.28], [6.504, 6.778, 24.293], [3.694, 10.279, 24.238], [1.27, 3.821, 16.915], [6.156, 3.357, 18.679], [7.649, 1.528, 23.862], [4.808, 10.324, 20.628], [3.694, 6.775, 24.234], [7.654, 8.527, 23.864], [0.937, 8.527, 22.474], [2.4, 5.026, 23.864], [6.501, 3.28, 24.291], [6.184, 8.526, 22.476], [5.064, 3.279, 22.764], [6.503, 10.276, 24.291], [8.945, 1.609, 20.117], [6.531, 2.63, 16.633], [5.065, 10.277, 22.765], [2.352, 10.485, 19.972], [7.644, 3.322, 20.046], [-0.186, 3.278, 22.761], [4.936, 4.867, 18.539], [7.652, 5.028, 23.864], [0.928, 1.527, 22.474], [1.044, 3.394, 18.934], [-0.184, 6.779, 22.765], [4.952, 3.313, 20.615], [3.656, 8.682, 20.076], [3.659, 8.533, 22.283], [3.691, 3.277, 24.233], [5.676, 6.893, 16.716], [2.804, 0.494, 12.807], [5.357, 8.061, 14.154], [0.104, 1.566, 18.959], [7.539, 4.712, 17.602], [3.938, 2.793, 15.596], [8.164, 4.025, 14.642], [8.583, 10.972, 16.8], [2.02, 0.893, 15.823], [-0.44, 4.947, 18.676], [7.898, 3.562, 16.354], [0.842, 6.59, 16.685], [3.58, 8.565, 12.162], [3.314, 1.5, 16.582], [1.927, 8.268, 19.026], [0.224, 2.485, 14.209], [5.987, 10.453, 14.431], [5.835, 5.082, 14.542], [7.243, 9.739, 16.959], [1.785, 5.622, 11.588], [2.089, 5.416, 19.101], [1.774, 5.242, 16.137]]}, "run_times": ["melt and quench of 2 cells with the learned potential PET-MAD, 64 runs (166 atoms): 2,913 to 5,235 s each on 4 vCPUs (AMD EPYC, Intel Xeon).", "r²SCAN relaxation, 128 runs (166 atoms): 122 to 1,188 s each on 16 vCPUs (AMD EPYC, Intel Xeon).", "HSE06 single point, 4 runs (166 atoms): 581 to 1,053 s each on 16 vCPUs (AMD EPYC)."]}